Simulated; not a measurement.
{"formula": "CsPbPS4", "space_group": "Pnma", "property": "large polarons", "method": {"name": "r²SCAN+rVV10, by Fröhlich's model and Feynman's solution of it, from the band masses, the Born charges and the vibrations at Γ, with the response to a field in r²SCAN", "program": "dft", "known_error": "In our tests on six simple semiconductors and halides, the electrons' coupling lay within 20% of the value that follows from measurements in five (listed by Devreese, arXiv:cond-mat/0004497) and was half of it in CuCl (whose measured phonon we took from memory), and holes, edges of d or f bands and compounds of Pb, Bi or Po weren't tested."}, "notes": ["The values leave out spin–orbit coupling.", "The remaining notes are on the crystal's structure and ground state.", "The gap in r²SCAN+rVV10 is typically 20 to 30% too narrow, by our tests.", "With spin–orbit coupling a gap in r²SCAN+rVV10 is usually too narrow, so it needn't be nearer the real one than the gap without."], "caution": "Some of these results are doubtful; see the notes after them.", "values": {"electron_frohlich_coupling": null, "electron_polaron_binding_meV": null, "electron_polaron_mass_m_e": null, "hole_frohlich_coupling": null, "hole_polaron_binding_meV": null, "hole_polaron_mass_m_e": null, "mean_longitudinal_polar_phonon_meV": null}, "structure": {"cell": {"a": 17.941, "b": 6.77, "c": 6.357}, "sites": [["Cs", "4c", 0.2066, 0.25, 0.0453], ["Pb", "4c", 0.484, 0.25, 0.7907], ["P", "4c", 0.4057, 0.25, 0.2815], ["S", "4c", 0.0181, 0.25, 0.1544], ["S", "4c", 0.3439, 0.25, 0.5492], ["S", "8d", 0.1169, 0.5055, 0.6028]], "relaxed_in": "r²SCAN+rVV10", "starting_structure": "a measured one from the Crystallography Open Database"}, "ground_state": {"method": "r²SCAN+rVV10", "program": "dft", "energy_above_hull_meV_per_atom": 0, "magnetic_order": "none"}, "notes_on_the_results": {"notes": ["A vibration at Γ is imaginary, at 38i cm⁻¹, so the crystal would distort. That vibration's kinetic energy is 51% S and 40% Pb. The model can't be solved with that vibration. ε∞, which doesn't depend on the vibrations, is 4.94."]}, "run_times": {"this_property": ["r²SCAN+rVV10 finite-difference Γ-point phonons with their ground state (28 atoms, 18 k-points): 2.7 min on 16 vCPUs (Intel Xeon).", "r²SCAN DFPT permittivity and Born charges with their ground state (28 atoms, 18 k-points, further k-points of its own for the field's response): 47 s on 16 vCPUs (AMD EPYC).", "r²SCAN+rVV10 single point with band energies, 3 runs (28 atoms, 12 k-points): from 10 s (bands at 10 k-points) to 30 s (bands at 56 k-points) on 16 vCPUs (Intel Xeon), summing to 62 s.", "Together these used 72 vCPU-minutes."]}}